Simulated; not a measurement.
{"material": "amorphous SiO₂/largely crystalline HfO₂ with an oxide layer of 75% Ta and 25% Sc", "family": "dipole layers between amorphous silica and largely crystalline hafnia", "design": {"dopant": "Sc", "codopant": "Ta", "share": 75}, "added_cations_1e14_per_cm2": {"Sc": 1.81, "Ta": 5.44}, "method": "Learned potentials made this structure. NEP89 quenched the two films, and PET-MAD relaxed them, and then, with every mass set to 25 u, melted the middle of the stack at 5000 K, held it at 3200 K for 4.5 ps, cooled it to 1400 K in 9 ps and then to 100 K, and relaxed it. r²SCAN at 500 eV (PAW, Γ point, dipole correction) then relaxed it for up to 12 steps, towards 0.12 eV/Å. Atoms tagged 0 stayed where the potentials put them, and those tagged 2 moved as one body. The undoped stacks' and crystalline oxides' values were calculated beforehand in the DFT code, with the same PAW files. A threshold shift is the vacuum step of a blank, which is the same stack with a layer of HfO₂, less this stack's.", "check_against_measurements": "This method missed its check: for six elements, differences between mean shifts were 0.32 V off, where 0.25 was allowed and predicting no change gives 0.44. That supports a large change's direction, and not its size. The other quantities are unchecked. Measured with Sc alone, in other stacks: −0.05 V for a whole film of its oxide, with fixed charge taken out (Adachi et al., ECS Transactions 11(4), 157, 2007).", "limits": "There is no silicon channel, gate metal or fixed charge, and the layer was put at the interface by hand. The potentials have no explicit long-range electrostatics. PET-MAD's energies favour large dipoles more than r²SCAN's do, so it probably exaggerates differences between layers. The slab's free faces can set its gap. The melt's height is fixed by an assumed volume for each oxide, which the added thickness mostly repeats.", "note": "This is one small glass. Its step scatters from glass to glass by 0.6 to 1.2 V, depending on the layer, so only the mean of many is a prediction. A state's shares are as the DFT code divides it among the atoms, and another division would give other shares.", "zero_of_the_shifts": "The blank only adds HfO₂ to HfO₂, which should shift nothing, yet its vacuum step lies 0.26 ± 0.05 V from that of the stack with no layer, for an unknown cause. So the zero of these shifts is unsure by about that much, and those from the blank were mostly more negative than the measured ones. This layer's mean shift is negative from the blank and positive from the stack with no layer, so the calculation doesn't show which way it moves a threshold.", "threshold_shift_of_all_cells_V": {"mean": -0.075, "standard_error": 0.071, "cells": 124, "mean_from_the_stack_with_no_layer": 0.193}, "r2SCAN": {"vacuum_step_hafnia_less_silica_eV": 0.626, "slab_gap_eV": 3.267, "highest_filled_state_shares": {"O": 0.94, "Si": 0.0, "Hf": 0.06, "Ta": 0.01, "Sc": 0.0}, "lowest_empty_state_shares": {"O": 0.65, "Si": 0.35, "Hf": 0.0, "Ta": 0.0, "Sc": 0.0}, "threshold_shift_V": -2.417, "largest_force_left_eV_per_angstrom": 0.114, "dopants": {"Sc": {"effective_coordination_number": 4.99, "oxygen_bond_angstrom": 2.088, "share_of_its_oxygens_on_Si": 0.3, "share_of_its_oxygens_on_Hf": 0.4}, "Ta": {"effective_coordination_number": 5.18, "oxygen_bond_angstrom": 1.956, "share_of_its_oxygens_on_Si": 0.12, "share_of_its_oxygens_on_Hf": 0.6}}, "Si_O_Si_bridges": 45, "oxygens_on_one_Si": 5, "O_O_bonds": 0}, "structure_from_the_learned_potentials": {"cell_angstrom": [10.5, 10.5, 30.0], "elements": "O O Si O Si O Si O O O O Si O Si O O Si O O O O O O Si O O O O Si O O O Si Si Si O O Si O O Si O Si O O Si Si O O Si O Si Si O Si Si O O O O O O O O O O O Si O O Si Si Hf O O Hf O Hf Hf O O O O O O Hf O Hf O O O O O Hf Hf O Hf Hf O O Hf Hf O O Hf Hf Hf O O Hf O Hf O O O O O O Hf Hf O O O Hf O Hf O O O O O O O O O O O O Hf O O O Hf Hf O O Ta O O O O O O Ta O O Sc O O O O O Sc O Ta Ta O Ta O Ta", "tags": "11100011000100101010111111001111011110100100110001010000101110011011010122222211221222221121222212211121121121211122221212121121112111112112112111111111111111111111111111", "positions_angstrom": [[6.318, 0.255, 11.008], [3.364, 5.624, 10.129], [0.881, 7.552, 11.494], [10.055, 2.446, 9.267], [4.059, 4.326, 6.316], [10.076, 6.903, 8.108], [3.244, 5.704, 11.793], [9.826, 3.852, 16.01], [9.13, 8.247, 6.23], [6.52, 6.773, 8.071], [8.006, 0.011, 6.162], [5.148, 9.586, 11.143], [5.602, 4.932, 6.251], [1.937, 6.441, 6.009], [1.384, 7.215, 9.963], [5.473, 0.71, 6.899], [6.263, 5.735, 12.159], [7.048, 4.171, 8.303], [7.278, 6.952, 12.417], [9.766, 10.467, 8.015], [9.253, 0.4, 10.487], [5.609, 8.276, 10.23], [3.852, 10.262, 10.331], [3.52, 1.273, 9.83], [7.337, 2.751, 10.619], [9.932, 6.874, 11.781], [3.003, 5.303, 5.471], [2.064, 6.485, 7.634], [9.847, 10.123, 11.782], [4.65, 5.796, 16.945], [1.118, 4.494, 9.103], [4.698, 6.12, 12.336], [3.913, 1.186, 6.743], [8.479, 7.64, 11.608], [7.481, 4.189, 9.883], [3.321, 7.771, 15.31], [2.098, 6.778, 12.254], [9.46, 9.825, 6.525], [6.492, 5.228, 10.624], [7.665, 1.368, 8.356], [1.809, 9.397, 6.266], [8.133, 7.698, 10.001], [6.841, 5.403, 7.248], [6.835, 9.361, 8.275], [2.79, 7.669, 18.251], [10.412, 3.798, 10.022], [6.793, 7.977, 9.13], [0.389, 10.054, 5.741], [3.007, 0.001, 6.033], [6.082, 1.846, 11.133], [3.948, 2.685, 6.024], [2.557, 5.126, 8.872], [1.074, 7.456, 8.469], [0.328, 6.162, 5.704], [9.141, 1.09, 9.031], [9.542, 6.713, 6.582], [2.909, 4.192, 12.224], [3.537, 4.511, 7.797], [4.838, 2.204, 10.124], [5.766, 2.219, 12.69], [9.041, 4.666, 10.022], [3.166, 1.264, 8.189], [1.465, 8.93, 7.829], [0.49, 3.575, 11.5], [4.905, 9.27, 12.679], [2.218, 7.992, 5.504], [0.618, 9.136, 11.382], [6.319, 3.193, 13.882], [8.254, 5.712, 6.468], [2.354, 1.973, 10.734], [6.946, 0.243, 7.405], [1.903, 2.914, 12.029], [9.821, 8.812, 24.092], [2.817, 2.315, 22.523], [8.066, 4.719, 24.519], [8.069, 0.904, 23.004], [9.815, 2.317, 22.52], [4.568, 0.904, 23.007], [2.661, 4.286, 20.512], [6.134, 2.505, 19.696], [2.817, 7.562, 22.507], [1.069, 9.956, 24.524], [4.667, 0.425, 20.91], [8.072, 9.961, 24.525], [9.819, 5.035, 22.704], [6.319, 8.813, 24.096], [6.317, 10.289, 22.715], [1.07, 6.15, 22.987], [6.717, 4.592, 13.179], [2.431, 4.704, 15.927], [4.565, 9.96, 24.529], [6.57, 5.148, 18.865], [9.824, 7.563, 22.504], [2.819, 3.568, 24.105], [6.318, 3.571, 24.1], [8.066, 2.275, 24.476], [9.819, 4.445, 20.587], [9.817, 3.569, 24.102], [9.82, 10.289, 22.708], [1.056, 5.75, 20.902], [1.072, 6.899, 19.07], [6.038, 4.422, 16.992], [4.57, 2.273, 24.48], [7.565, 5.671, 16.649], [6.466, 4.272, 20.627], [1.069, 0.904, 23.002], [8.087, 6.522, 18.333], [0.971, 0.462, 20.827], [1.069, 7.514, 24.463], [9.752, 9.353, 20.358], [1.069, 4.713, 24.52], [0.854, 4.406, 17.183], [2.986, 0.78, 15.343], [1.218, 8.458, 20.395], [6.319, 5.036, 22.699], [8.072, 7.52, 24.458], [6.314, 2.315, 22.52], [2.82, 5.033, 22.706], [2.958, 9.48, 20.536], [8.069, 6.153, 22.985], [6.726, 8.093, 18.658], [4.57, 4.717, 24.521], [8.334, 3.184, 20.298], [2.818, 8.811, 24.095], [9.693, 2.03, 18.358], [6.278, 9.348, 20.535], [1.064, 2.27, 24.477], [3.101, 2.523, 19.774], [4.57, 8.376, 20.513], [8.069, 5.67, 20.885], [6.321, 7.566, 22.506], [7.69, 2.582, 14.547], [9.891, 5.212, 18.712], [10.294, 1.17, 15.749], [8.705, 10.206, 18.756], [7.994, 0.73, 20.877], [4.572, 7.52, 24.458], [4.555, 4.94, 20.896], [4.554, 1.469, 18.969], [2.819, 10.288, 22.711], [0.809, 3.19, 20.245], [2.24, 5.092, 18.749], [4.569, 6.152, 22.985], [1.267, 1.498, 19.05], [8.568, 8.41, 16.765], [2.322, 9.702, 13.404], [1.337, 0.388, 14.304], [0.96, 6.474, 16.985], [10.341, 0.534, 12.983], [0.616, 10.206, 18.101], [8.072, 0.382, 16.43], [8.651, 9.112, 12.226], [4.614, 2.75, 17.416], [7.976, 1.607, 19.179], [8.05, 8.686, 21.033], [5.282, 3.485, 15.079], [4.066, 9.43, 14.498], [1.758, 2.577, 17.336], [9.689, 7.722, 19.095], [5.629, 9.382, 16.018], [0.53, 9.366, 15.387], [2.997, 0.129, 18.896], [3.301, 2.771, 15.919], [1.838, 2.198, 13.451], [8.77, 2.35, 16.073], [9.904, 9.937, 16.747], [7.44, 2.76, 17.407], [2.981, 6.614, 16.675], [6.243, 0.159, 18.683], [6.962, 9.434, 17.243]]}, "structure_after_r2SCAN": {"cell_angstrom": [10.5, 10.5, 30.0], "elements": "O O Si O Si O Si O O O O Si O Si O O Si O O O O O O Si O O O O Si O O O Si Si Si O O Si O O Si O Si O O Si Si O O Si O Si Si O Si Si O O O O O O O O O O O Si O O Si Si Hf O O Hf O Hf Hf O O O O O O Hf O Hf O O O O O Hf Hf O Hf Hf O O Hf Hf O O Hf Hf Hf O O Hf O Hf O O O O O O Hf Hf O O O Hf O Hf O O O O O O O O O O O O Hf O O O Hf Hf O O Ta O O O O O O Ta O O Sc O O O O O Sc O Ta Ta O Ta O Ta", "tags": "11100011000100101010111111001111011110100100110001010000101110011011010122222211221222221121222212211121121121211122221212121121112111112112112111111111111111111111111111", "positions_angstrom": [[6.315, 0.226, 10.884], [3.398, 5.628, 10.121], [0.886, 7.556, 11.472], [10.055, 2.446, 9.267], [4.059, 4.326, 6.316], [10.076, 6.903, 8.108], [3.262, 5.713, 11.787], [9.67, 3.732, 15.642], [9.13, 8.247, 6.23], [6.52, 6.773, 8.071], [8.006, 0.011, 6.162], [5.132, 9.576, 11.054], [5.602, 4.932, 6.251], [1.937, 6.441, 6.009], [1.389, 7.167, 9.949], [5.473, 0.71, 6.899], [6.28, 5.734, 12.129], [7.048, 4.171, 8.303], [7.288, 6.95, 12.419], [9.766, 10.467, 8.015], [9.154, 0.367, 10.45], [5.558, 8.249, 10.161], [3.835, 10.265, 10.277], [3.521, 1.281, 9.805], [7.346, 2.75, 10.575], [9.943, 6.877, 11.784], [3.003, 5.303, 5.471], [2.064, 6.485, 7.634], [9.84, 10.119, 11.703], [4.47, 5.685, 16.654], [1.138, 4.471, 9.116], [4.719, 6.121, 12.323], [3.913, 1.186, 6.743], [8.494, 7.65, 11.632], [7.497, 4.204, 9.876], [3.154, 7.625, 15.004], [2.112, 6.787, 12.22], [9.46, 9.825, 6.525], [6.515, 5.271, 10.578], [7.665, 1.368, 8.356], [1.809, 9.397, 6.266], [8.126, 7.735, 10.023], [6.841, 5.403, 7.248], [6.835, 9.361, 8.275], [2.608, 7.581, 17.952], [10.426, 3.787, 10.041], [6.793, 7.977, 9.13], [0.389, 10.054, 5.741], [3.007, 0.001, 6.033], [6.077, 1.817, 10.987], [3.948, 2.685, 6.024], [2.566, 5.127, 8.882], [1.074, 7.456, 8.469], [0.328, 6.162, 5.704], [9.141, 1.09, 9.031], [9.542, 6.713, 6.582], [2.919, 4.203, 12.211], [3.537, 4.511, 7.797], [4.872, 2.185, 9.948], [5.619, 2.195, 12.489], [9.061, 4.663, 10.02], [3.166, 1.264, 8.189], [1.465, 8.93, 7.829], [0.506, 3.544, 11.514], [4.889, 9.237, 12.57], [2.218, 7.992, 5.504], [0.558, 9.117, 11.213], [6.24, 3.116, 13.678], [8.254, 5.712, 6.468], [2.403, 1.989, 10.75], [6.946, 0.243, 7.405], [1.93, 2.911, 12.049], [9.63, 8.72, 23.693], [2.627, 2.223, 22.124], [7.876, 4.627, 24.12], [7.879, 0.812, 22.605], [9.625, 2.225, 22.121], [4.378, 0.812, 22.608], [2.478, 4.158, 20.129], [5.916, 2.38, 19.33], [2.627, 7.47, 22.108], [0.878, 9.864, 24.125], [4.464, 0.301, 20.515], [7.882, 9.869, 24.126], [9.629, 4.943, 22.305], [6.129, 8.721, 23.697], [6.127, 10.197, 22.316], [0.88, 6.058, 22.588], [6.738, 4.52, 13.05], [2.248, 4.623, 15.589], [4.375, 9.868, 24.13], [6.382, 5.025, 18.532], [9.634, 7.471, 22.105], [2.629, 3.476, 23.706], [6.128, 3.479, 23.701], [7.876, 2.183, 24.077], [9.629, 4.306, 20.226], [9.627, 3.477, 23.703], [9.63, 10.197, 22.309], [0.862, 5.611, 20.518], [0.881, 6.802, 18.733], [5.854, 4.31, 16.682], [4.38, 2.181, 24.081], [7.391, 5.541, 16.326], [6.276, 4.132, 20.273], [0.879, 0.812, 22.603], [7.918, 6.375, 18.019], [0.762, 0.377, 20.442], [0.878, 7.422, 24.064], [9.596, 9.254, 19.999], [0.879, 4.621, 24.121], [0.668, 4.309, 16.836], [2.906, 0.573, 15.193], [1.039, 8.346, 20.076], [6.128, 4.944, 22.3], [7.881, 7.428, 24.059], [6.124, 2.223, 22.121], [2.63, 4.941, 22.307], [2.798, 9.348, 20.155], [7.879, 6.061, 22.586], [6.569, 7.962, 18.342], [4.38, 4.625, 24.122], [8.146, 3.06, 19.867], [2.628, 8.719, 23.696], [9.452, 1.875, 17.889], [6.111, 9.224, 20.187], [0.874, 2.178, 24.078], [2.905, 2.396, 19.387], [4.4, 8.245, 20.145], [7.894, 5.544, 20.495], [6.13, 7.474, 22.107], [7.56, 2.407, 14.292], [9.7, 5.093, 18.347], [10.171, 1.0, 15.477], [8.475, 10.067, 18.38], [7.785, 0.62, 20.496], [4.382, 7.427, 24.059], [4.363, 4.8, 20.501], [4.354, 1.341, 18.57], [2.628, 10.195, 22.312], [0.602, 3.073, 19.776], [2.077, 4.993, 18.374], [4.379, 6.06, 22.586], [1.1, 1.367, 18.66], [8.396, 8.246, 16.424], [2.202, 9.59, 13.187], [1.276, 0.261, 14.181], [0.775, 6.381, 16.659], [10.413, 0.64, 12.765], [0.393, 10.028, 17.851], [7.922, 0.211, 16.064], [8.685, 9.119, 12.264], [4.401, 2.654, 17.062], [7.731, 1.474, 18.801], [7.888, 8.6, 20.678], [5.134, 3.439, 14.791], [3.935, 9.309, 14.315], [1.559, 2.47, 16.945], [9.51, 7.621, 18.749], [5.453, 9.225, 15.74], [0.407, 9.213, 15.111], [2.798, 0.008, 18.503], [3.106, 2.704, 15.537], [1.92, 2.197, 13.482], [8.666, 2.208, 15.836], [9.717, 9.766, 16.454], [7.218, 2.616, 17.056], [2.805, 6.496, 16.389], [6.059, 0.054, 18.314], [6.81, 9.282, 16.931]]}, "run_times": ["melt and quench of 2 cells with the learned potential PET-MAD, 64 runs (170 atoms): 2,195 to 5,505 s each on 4 vCPUs (AMD EPYC, Intel Xeon).", "r²SCAN relaxation, 126 runs (170 atoms): 146 to 971 s each on 16 vCPUs (AMD EPYC, Intel Xeon).", "HSE06 single point, 4 runs (170 atoms): 446 to 531 s each on 16 vCPUs (AMD EPYC)."]}